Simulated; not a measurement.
{"series": "Loss of NHtBu from In(NHtBu)Z2 as a radical, in the gas", "what_changes": "the ligand Z, which stays", "about": "These values are gathered from the members' own records, and the series may have further members that aren't given here. A pair of members is compared in the methods that have both. The methods disagree on it if two put it in opposite orders, each by more than any stated margin, and it's otherwise too close to tell if one is within that margin. Signs are counted likewise. A percentage is null where the mean size is within the margin. Agreement between methods doesn't show that they're right.", "quantities": [{"quantity": "the reaction's enthalpy at 298 K, in kJ/mol", "methods_and_checks": ["Single points, in Gaussian bases, on PBE0-D3(BJ) structures, with shared vibrational and spin–orbit terms. CCSD(T) is in a triple-zeta basis, with MP2's correction to quadruple zeta. A member may never have been made. The check that follows covers only the members that are marked as within it. On 36 measured main-group bond enthalpies (nearly all to H, halogens or alkyls, and none of them to Ga or In), ωB97M-V is off by a mean of 10 kJ/mol (3.1%), and passes the marks that were set beforehand."], "members": [{"member": "InH2(NHtBu) (Z = H)", "ωB97M-V": 298.5, "PBE0-D3(BJ)": 283.8, "r²SCAN-D4": 275.2, "ωB97M(2)": 306.3, "CCSD(T)": 303.7}, {"member": "InMe2(NHtBu) (Z = Me)", "ωB97M-V": 297.1, "PBE0-D3(BJ)": 280.1, "r²SCAN-D4": 270.1, "ωB97M(2)": 303.7, "CCSD(T)": 301.6}, {"member": "InCl2(NHtBu) (Z = Cl)", "ωB97M-V": 267.7, "PBE0-D3(BJ)": 251.3, "r²SCAN-D4": 240.8, "ωB97M(2)": 275.2, "CCSD(T)": 272.3}, {"member": "In(NHtBu)3 (Z = NHtBu, tert-butylamido)", "ωB97M-V": 279.0, "PBE0-D3(BJ)": 255.2, "r²SCAN-D4": 237.4, "ωB97M(2)": 282.2, "CCSD(T)": 278.7}], "agreement": {"margin": 4.0, "all methods": {"on_each_member's_sign": {"agree": 4, "disagree": 0}, "on_each_pair's_order": {"agree": 4, "disagree": 0, "too_close_to_tell": 2}}, "PBE0-D3(BJ) against ωB97M-V": {"on_each_member's_sign": {"agree": 4, "disagree": 0}, "on_each_pair's_order": {"agree": 4, "disagree": 0, "too_close_to_tell": 2}, "mean_difference": -18.0, "mean_absolute_difference_as_percent_of_the_mean_size": 6.3, "mean_absolute_difference_in_changes_between_members_as_percent_of_their_mean_size": 25.2}, "r²SCAN-D4 against ωB97M-V": {"on_each_member's_sign": {"agree": 4, "disagree": 0}, "on_each_pair's_order": {"agree": 4, "disagree": 0, "too_close_to_tell": 2}, "mean_difference": -29.7, "mean_absolute_difference_as_percent_of_the_mean_size": 10.4, "mean_absolute_difference_in_changes_between_members_as_percent_of_their_mean_size": 49.8}, "ωB97M(2) against ωB97M-V": {"on_each_member's_sign": {"agree": 4, "disagree": 0}, "on_each_pair's_order": {"agree": 5, "disagree": 0, "too_close_to_tell": 1}, "mean_difference": 6.27, "mean_absolute_difference_as_percent_of_the_mean_size": 2.2, "mean_absolute_difference_in_changes_between_members_as_percent_of_their_mean_size": 13.3}, "CCSD(T) against ωB97M-V": {"on_each_member's_sign": {"agree": 4, "disagree": 0}, "on_each_pair's_order": {"agree": 5, "disagree": 0, "too_close_to_tell": 1}, "mean_difference": 3.5, "mean_absolute_difference_as_percent_of_the_mean_size": 1.3, "mean_absolute_difference_in_changes_between_members_as_percent_of_their_mean_size": 15.0}}}, {"quantity": "the length of the bond that breaks, in Å", "methods_and_checks": ["Relaxed in PBE0-D3(BJ), in the DFT code. On 33 measured gas-phase bond lengths, PBE0-D3(BJ) is off by a mean of 0.009 Å (0.5%), and passes the marks that were set beforehand."], "members": [{"member": "InH2(NHtBu) (Z = H)", "PBE0-D3(BJ)": 2.016}, {"member": "InMe2(NHtBu) (Z = Me)", "PBE0-D3(BJ)": 2.03}, {"member": "InCl2(NHtBu) (Z = Cl)", "PBE0-D3(BJ)": 2.002}, {"member": "In(NHtBu)3 (Z = NHtBu, tert-butylamido)", "PBE0-D3(BJ)": 2.037}]}]}